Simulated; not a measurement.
{"formula": "MnPdAu", "space_group": "Cm", "property": "magnetic ground state among collinear orders", "method": {"name": "r²SCAN", "program": "dft", "known_error": "On metals of V to Ni other than oxides and halides in our tests, it told rightly whether a magnet has a net moment or is an antiferromagnet in 82 of 96, made strong magnets' net moments 14% too large on average, and gave moments to 13 of 22 that have no magnetic order. Its competing phases and elements may have used any of our builds. Put on one zero, their energies agreed within 0.13 meV per atom in nine of ten, but about one magnetic run in fifty ended in another state."}, "notes": ["The moments are spins alone, and a site's is that within a sphere whose radius is about 0.4 of its atom's shortest bond.", "The values with spin–orbit coupling rest on a further run, with no atom moved and the spins started along c. All the others leave it out.", "Plain r²SCAN's moments in the antiferromagnetic metals that we tested were about right where the measured ones are large, but 1 to 2 μB too high where those are about 2 μB or less. Plain r²SCAN also gives moments, small or large, to many metals that have no magnetic order.", "r²SCAN's large moments on Mn made several metals' volumes over 5% too large in our tests."], "caution": "Some of these results are doubtful; see the notes after them.", "values": {"magnetic_order": "antiferromagnetic", "kind_of_order_is_decided_in_this_method": true, "net_moment_μB_per_formula_unit": 0.0, "site_moments_μB": {"Mn": [4.16, -4.16], "Pd": [0.04, -0.04]}, "with_spin_orbit": {"sizes_of_spin_moments_μB": {"Mn": 4.15}}, "without_it_on_the_same_k_points": {"sizes_of_spin_moments_μB": {"Mn": 4.15}}, "list_of_orders_from_another_structure_or_filling": [{"order": "spins opposed in none of the Mn–Mn pairs at 3.34 Å and all at 4.97 Å", "energy_meV_per_magnetic_atom": -59}, {"order": "the ground state's order (spins opposed in half of the Mn–Mn pairs at 3.34 Å and half at 4.97 Å)", "energy_meV_per_magnetic_atom": -18.3}, {"order": "parallel spins", "energy_meV_per_magnetic_atom": 0}, {"order": "spins opposed in all of the Mn–Mn pairs at 3.34 Å and half at 4.97 Å", "energy_meV_per_magnetic_atom": 43}]}, "structure": {"cell": {"a": 9.162, "b": 3.708, "c": 2.917, "beta": 107.52}, "sites": [["Mn", "2a", 0, 0, 0], ["Pd", "2a", 0.3473, 0, 0.3452], ["Au", "2a", 0.6684, 0, 0.6693]], "relaxed_in": "r²SCAN", "starting_structure": "a calculated one from the Alexandria database"}, "ground_state": {"method": "r²SCAN", "program": "dft", "energy_above_hull_meV_per_atom": 28}, "notes_on_the_results": {"notes": ["By their coarse meshes of k-points, the list's energies can be several meV off.", "The runs in the list of orders had another structure, spin state or filling of the orbitals than the ground state, so their energies don't measure the coupling of its spins.", "The crystal's relaxation began in space group I4mm with 3 atoms in the primitive cell, and didn't keep that symmetry.", "Spins are opposed in all of the Mn–Mn pairs at 2.92 Å and in none at 3.71 Å.", "This is the lowest state found from 14 collinear starts. The list's distances and energies, per Mn, are from rougher runs with fewer k-points, on one structure from earlier in the search, far from the final one. With the two compared states relaxed and with the full k-points, this state lies 64 meV per Mn below parallel spins. The order that is lowest in the list ends 42 meV per Mn above this one. It seems to lack the change of structure that this one has. So that difference may be no coupling of the spins, and the pattern of the opposed spins is in doubt.", "This order ends lower than in the list, after a relaxation that strains the crystal by up to 13.5%.", "Parallel spins gain 70 meV per Mn by a distortion that changes the crystal's symmetry, to which an opposed order led, and the comparison allows for that."]}}